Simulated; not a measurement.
{"material": "amorphous Ti₆₉Nb₂₀Si₆La₅ oxide", "family": "optical oxide films and glasses", "design": {"base": "Ti", "second": "Nb", "second_percent": 20, "third": "La", "third_percent": 5, "fourth": "Si", "fourth_percent": 6}, "nominal_atomic_percent": {"La": 1.63, "Nb": 6.5, "O": 67.48, "Si": 1.95, "Ti": 22.44}, "method": "One cell of this glass, which learned potentials quenched from the melt and DFT then relaxed. One cell's values scatter about the glass's. Springs kept the hot anions from pairing. So fast a quench leaves more disorder than a real glass has, and the composition may really crystallise or unmix. VASP then calculated the cells in r²SCAN+rVV10 at one k-point, without spin. A cell counts as relaxed if no force is over 0.15 eV/Å. A learned potential proposes how the ions follow a strain or a field, and directions in which it slides are pinned. That can leave one cell's modulus a fifth too high. The moduli are Voigt's averages, an upper bound. Neighbours are counted within 1.32 times the cation's usual distance to its three nearest anions, and their means are over the cations. The mean bond length averages each kind of bond's median. The formation energy is from the elements' crystals and molecules, whose runs had their own cutoff and k-meshes, with no correction. The electrons' responses are plain r²SCAN's. The spectrum is of independent electrons on a finer mesh, with the empty bands raised by HSE06's shift. Tauc's line is fitted where α is 30,000 to 200,000 per cm, and no gap is given where it ends well below the cells' lowest transitions. The index is at 633 nm, from ε∞ in a finite field, with that spectrum's dispersion.", "check_against_measurements": {"summary": "Against measurements on dense films and bulk glasses of oxides and oxynitrides, this method's mean error, and its root-mean-square error in a change, were: density 1% low and 5% (45 cases); Young's modulus 18% low and 21% (29 cases); index 1% high and 3% (34 cases); dielectric constant κ 3% low and 37% (76 cases); Tauc gap 13% low and 23% (31 cases, and 1 with no value). Over amorphous materials of all sorts, they were 1% high and 2% for 50 bond lengths, and 1% high and 13% for 53 coordination numbers. No formation energy or thermal conductivity was compared.", "properties": {"density": {"bar": "met", "least_change_taken_as_resolved": "12%"}, "Young's modulus": {"bar": "missed, with an error in a change of 21% (23% among films), against a bar of 11% and 64% for predicting no change", "least_change_taken_as_resolved": "26%"}, "refractive index": {"bar": "missed, with an error in a change of 4.1% among films, against a bar of 3.5% and 19% for predicting no change", "least_change_taken_as_resolved": "7%"}, "dielectric constant κ": {"bar": "missed, with an error in a change of 37% (45% among films), against a bar of 15% and 90% for predicting no change", "least_change_taken_as_resolved": "57%"}, "Tauc gap": {"bar": "missed, with an error in a change of 23%, against a bar of 9% and 39% for predicting no change", "least_change_taken_as_resolved": "26%"}, "mean bond length": {"bar": "missed, with an error in a change of 2.7% among films, against a bar of 2% and 22% for predicting no change", "least_change_taken_as_resolved": "4%"}, "mean coordination number": {"bar": "missed, with an error in a change of 13% (15% among films), against a bar of 10% and 69% for predicting no change", "least_change_taken_as_resolved": "17%"}}}, "atoms_in_the_cell": {"La": 2, "Nb": 6, "O": 66, "Si": 2, "Ti": 22}, "density_g_per_cm3": 4.114, "youngs_modulus_gpa": 107.785, "mean_coordination": 5.5, "mean_bond_length_angstrom": 1.963, "formation_energy_ev_per_atom": -3.216, "bulk_modulus_gpa": 88.24, "shear_modulus_gpa": 41.57, "failures": [], "structure_from_the_learned_potential": {"cubic_cell_side_angstrom": 10.647, "positions_angstrom": {"La": [[7.228, 6.229, 8.202], [5.315, 1.967, 9.443]], "Nb": [[1.977, 9.293, 2.985], [4.456, 3.446, 4.754], [6.931, 10.145, 6.716], [5.268, 9.019, 3.863], [3.254, 10.633, 6.516], [1.167, 0.824, 0.603]], "O": [[8.946, 2.273, 6.005], [0.603, 8.35, 8.228], [8.354, 3.703, 4.078], [5.245, 10.061, 5.852], [0.103, 2.773, 7.883], [3.115, 3.174, 3.255], [8.792, 9.33, 2.465], [5.596, 10.019, 9.024], [2.459, 3.897, 8.246], [0.414, 7.093, 0.509], [1.026, 2.179, 5.47], [0.703, 2.918, 3.019], [1.462, 10.589, 7.092], [7.908, 1.447, 2.288], [6.32, 10.631, 3.374], [5.646, 7.924, 2.412], [9.158, 6.834, 4.703], [4.105, 4.131, 10.08], [6.609, 2.834, 0.759], [7.557, 8.747, 7.879], [4.788, 1.029, 0.9], [2.135, 5.744, 3.872], [2.07, 10.387, 4.649], [0.614, 8.141, 3.68], [9.896, 1.002, 3.863], [8.105, 10.304, 5.368], [3.839, 1.188, 7.687], [7.19, 5.59, 5.819], [0.76, 9.558, 1.427], [5.715, 3.104, 3.084], [5.067, 6.844, 8.859], [1.214, 10.504, 9.648], [3.231, 8.479, 10.389], [9.744, 0.049, 8.065], [2.016, 0.685, 2.345], [3.89, 9.818, 2.964], [6.732, 7.973, 4.872], [7.234, 1.062, 7.688], [1.335, 6.923, 5.874], [2.942, 4.022, 5.824], [0.134, 4.49, 5.303], [8.745, 6.942, 1.393], [2.665, 7.733, 2.142], [3.679, 1.552, 5.055], [10.143, 1.423, 0.782], [9.177, 9.126, 10.275], [8.734, 3.974, 1.383], [0.299, 4.321, 10.431], [6.035, 2.938, 5.721], [8.428, 4.222, 7.523], [6.715, 8.109, 10.535], [8.898, 5.624, 9.75], [7.458, 0.574, 10.458], [2.199, 2.283, 0.041], [2.367, 6.159, 9.419], [6.349, 5.38, 0.94], [0.04, 5.427, 2.615], [8.771, 2.655, 9.425], [7.18, 5.912, 3.179], [3.818, 7.999, 4.8], [2.412, 5.16, 1.121], [3.486, 9.012, 7.588], [0.353, 5.389, 7.763], [4.701, 5.305, 4.603], [5.633, 4.394, 8.002], [3.305, 6.275, 7.101]], "Si": [[7.559, 6.613, 4.614], [0.553, 9.973, 8.263]], "Ti": [[9.176, 1.76, 7.776], [10.039, 2.777, 4.369], [8.355, 2.064, 0.502], [2.258, 4.023, 10.066], [9.886, 5.446, 0.905], [1.247, 3.711, 6.589], [9.819, 4.351, 8.809], [8.388, 0.072, 3.485], [2.245, 7.057, 0.504], [0.251, 6.466, 4.375], [3.277, 6.357, 5.252], [1.79, 4.453, 2.683], [4.424, 8.581, 9.089], [7.666, 3.725, 5.827], [2.088, 1.602, 4.02], [4.146, 5.176, 8.487], [6.852, 7.0, 1.432], [1.503, 6.824, 7.751], [7.415, 9.537, 9.694], [5.928, 1.463, 2.105], [9.829, 8.525, 1.131], [7.076, 4.204, 2.218]]}}, "structure_relaxed_by_dft": {"cubic_cell_side_angstrom": 10.659, "positions_angstrom": {"La": [[7.229, 6.245, 8.245], [5.331, 1.939, 9.469]], "Nb": [[2.012, 9.296, 2.983], [4.46, 3.448, 4.754], [6.948, 10.137, 6.707], [5.271, 9.038, 3.885], [3.266, 0.002, 6.508], [1.153, 0.821, 0.607]], "O": [[8.954, 2.291, 6.007], [0.594, 8.357, 8.22], [8.34, 3.709, 4.081], [5.251, 10.074, 5.842], [0.088, 2.778, 7.885], [3.12, 3.173, 3.257], [8.83, 9.36, 2.468], [5.608, 10.001, 9.053], [2.452, 3.899, 8.249], [0.416, 7.088, 0.521], [1.014, 2.189, 5.474], [0.707, 2.924, 3.031], [1.478, 10.604, 7.094], [7.906, 1.455, 2.289], [6.34, 10.653, 3.383], [5.704, 7.981, 2.417], [9.175, 6.861, 4.7], [4.1, 4.117, 10.081], [6.612, 2.834, 0.78], [7.566, 8.75, 7.893], [4.814, 1.003, 0.903], [2.146, 5.746, 3.868], [2.074, 10.399, 4.648], [0.641, 8.128, 3.655], [9.914, 1.019, 3.86], [8.127, 10.325, 5.369], [3.859, 1.173, 7.712], [7.213, 5.613, 5.839], [0.808, 9.55, 1.406], [5.717, 3.116, 3.104], [5.06, 6.849, 8.899], [1.188, 10.531, 9.649], [3.192, 8.505, 10.362], [9.752, 0.045, 8.045], [2.005, 0.684, 2.356], [3.91, 9.848, 2.951], [6.739, 8.001, 4.901], [7.232, 1.046, 7.677], [1.337, 6.912, 5.881], [2.921, 4.032, 5.814], [0.116, 4.494, 5.297], [8.766, 6.954, 1.397], [2.713, 7.734, 2.133], [3.671, 1.564, 5.076], [10.145, 1.437, 0.795], [9.207, 9.153, 10.302], [8.737, 3.988, 1.384], [0.292, 4.323, 10.429], [6.032, 2.963, 5.741], [8.429, 4.226, 7.535], [6.778, 8.079, 10.539], [8.905, 5.627, 9.768], [7.482, 0.579, 10.458], [2.18, 2.293, 0.068], [2.353, 6.153, 9.432], [6.334, 5.384, 0.972], [0.041, 5.429, 2.62], [8.776, 2.657, 9.431], [7.194, 5.932, 3.196], [3.807, 8.002, 4.772], [2.412, 5.165, 1.118], [3.5, 9.005, 7.554], [0.349, 5.382, 7.769], [4.713, 5.309, 4.643], [5.642, 4.416, 8.02], [3.306, 6.286, 7.121]], "Si": [[7.573, 6.638, 4.631], [0.552, 9.983, 8.257]], "Ti": [[9.179, 1.758, 7.777], [10.036, 2.809, 4.374], [8.358, 2.063, 0.497], [2.251, 4.021, 10.077], [9.904, 5.455, 0.911], [1.243, 3.725, 6.603], [9.818, 4.351, 8.826], [8.411, 0.089, 3.49], [2.252, 7.074, 0.5], [0.255, 6.469, 4.367], [3.268, 6.355, 5.272], [1.802, 4.452, 2.683], [4.402, 8.588, 9.066], [7.666, 3.745, 5.843], [2.062, 1.608, 4.019], [4.15, 5.179, 8.51], [6.874, 7.003, 1.446], [1.498, 6.82, 7.76], [7.435, 9.531, 9.708], [5.928, 1.46, 2.133], [9.861, 8.537, 1.145], [7.087, 4.205, 2.233]]}}, "run_times": ["melt and quench on the learned potential PET-MAD-S 1.6 (with VASP's single points, to correct its pressure), 6 runs (98 to 102 atoms): 6,715 to 9,488 s each on 4 vCPUs (AMD EPYC).", "r²SCAN+rVV10 relaxation in VASP, 6 runs (98 to 102 atoms): 365 to 2,545 s each on 16 vCPUs (AMD EPYC, Intel Xeon).", "r²SCAN response to a field in VASP, 4 runs (98 to 102 atoms): 2,788 to 4,270 s each on 16 vCPUs (AMD EPYC).", "r²SCAN+rVV10 force constants in VASP, 4 runs (98 to 102 atoms): 871 to 1,372 s each on 16 vCPUs (AMD EPYC, Intel Xeon).", "r²SCAN+rVV10 elastic constants in VASP, 6 runs (98 to 102 atoms): 1,378 to 2,549 s each on 16 vCPUs (AMD EPYC, Intel Xeon).", "HSE06 levels in VASP, 4 runs (98 to 102 atoms): 191 to 382 s each on 16 vCPUs (AMD EPYC, Intel Xeon).", "r²SCAN optical spectrum in VASP, 4 runs (98 to 102 atoms): 1,052 to 1,675 s each on 16 vCPUs (AMD EPYC).", "r²SCAN response to a field in VASP (again, by damped steps, as the Born charges had missed their sum rule) (99 atoms): 6,082 s on 16 vCPUs (AMD EPYC)."]}